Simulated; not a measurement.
{"formula": "La2CoMnO6", "space_group": "C2/m", "property": "electric field gradients and quadrupole couplings", "method": {"name": "r²SCAN+U (U = 2.3 eV on Co and 1.7 eV on Mn)", "program": "dft", "known_error": "In our tests on 74 crystals, none a known magnet or with a U, 83 quadrupole couplings lay typically 10% from the measured ones, but small ones can be far off, and in four salts with nearly degenerate d orbitals Fe's Mössbauer splittings were mostly 1.6 to 3 times too large."}, "notes": ["The gradients are for atoms at rest. Vzz is the tensor's principal value of largest size. A coupling is the size of eQVzz/h, for the isotope's tabulated quadrupole moment Q (Stone, IAEA, INDC(NDS)-0833, 2021). A site's number counts its element's sites in the structure's order.", "The gradients are those of the magnetic state, whose order, uneven filling of the orbitals or slight distortion can give a site a gradient or an asymmetry that the structure's symmetry forbids. Where it makes a site's atoms differ, the largest is given. An NQR line leaves out the hyperfine field of that order, which would split it.", "The remaining notes are on the crystal's structure and ground state.", "In our tests on oxides, the gap in r²SCAN with a U missed measured ones by 0.5 eV on average, and was about as often too wide as too narrow.", "r²SCAN+U can choose the wrong magnetic order, or give one to a crystal that really has none."], "caution": "Some of these results are doubtful; see the notes after them.", "values": {"sites": {"La": {"Vzz_1e21_V_per_m2": -9.54, "asymmetry": 0.78, "isotope": "139La", "quadrupole_coupling_size_MHz": 47.5, "highest_NQR_line_MHz": 9.52}, "Co": {"Vzz_1e21_V_per_m2": 10.6, "asymmetry": 0.2, "Vzz_axis": "at 52° to its shortest bond (to O)", "isotope": "59Co", "quadrupole_coupling_size_MHz": 108, "highest_NQR_line_MHz": 23.1}, "Mn": {"Vzz_1e21_V_per_m2": -0.29, "asymmetry": 0.9, "isotope": "55Mn", "quadrupole_coupling_size_MHz": 2.31, "highest_NQR_line_MHz": 0.621}, "O1": {"Vzz_1e21_V_per_m2": 6.83, "asymmetry": 0.14, "isotope": "17O", "quadrupole_coupling_size_MHz": 4.23, "highest_NQR_line_MHz": 1.26}, "O2": {"Vzz_1e21_V_per_m2": 6.61, "asymmetry": 0.11, "isotope": "17O", "quadrupole_coupling_size_MHz": 4.09, "highest_NQR_line_MHz": 1.22}}}, "structure": {"cell": {"a": 9.514, "b": 5.459, "c": 5.568, "beta": 125.38}, "sites": [["La", "4i", 0.2503, 0, 0.7454], ["Co", "2a", 0, 0, 0], ["Mn", "2d", 0, 0.5, 0.5], ["O", "4i", 0.2601, 0, 0.1859], ["O", "8j", 0.0406, 0.2567, 0.3008]], "relaxed_in": "r²SCAN+U (U = 2.3 eV on Co and 1.7 eV on Mn)", "starting_structure": "a calculated one from the Alexandria database"}, "ground_state": {"method": "r²SCAN+U", "program": "dft", "energy_above_hull_meV_per_atom": 0, "magnetic_order": "ferromagnetic"}, "notes_on_the_results": {"notes": ["By Löwdin's projections, Co's d orbitals hold 7.21 electrons, and dxy + dx²−y² − (dxz + dyz)/2 − dz² is +0.42, with z along the axis of Vzz. These counts move charge from anions to cations, so they compare only between sites with like neighbours, and to about 0.03 electron. A positive imbalance makes Vzz more positive, but uneven p orbitals, which aren't counted, often outweigh it.", "Where the asymmetry is near 1, Vzz's sign and axis say little.", "The remaining notes are on the crystal's structure and ground state.", "The electrons with a U may settle in several states, and this is the lowest that a search found in this cell."]}, "run_times": {"this_property": ["r²SCAN+U single point with electric field gradients (10 atoms, 384 k-points, spin-polarised): 25 s on 16 vCPUs (AMD EPYC).", "r²SCAN+U single point (10 atoms, 384 k-points, spin-polarised): 27 s on 16 vCPUs (AMD EPYC).", "Together these used 14 vCPU-minutes."]}}